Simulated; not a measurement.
{"formula": "Fe2GaO2(BO3)", "space_group": "Pbam", "property": "relaxed structure and formation energy", "method": {"name": "r²SCAN+U (U = 2.5 eV on Fe)", "program": "dft", "known_error": "On oxides and halides with a U in our tests, it missed measured formation enthalpies by 0.03 eV per atom and volumes by 1% on average. Its competing phases and elements may have used any of our builds. Put on one zero, their energies agreed within 0.13 meV per atom in nine of ten, but about one magnetic run in fifty ended in another state."}, "notes": ["A learned potential took the relaxation's first steps, and DFT finished it. No distortion of lower symmetry was looked for, except any that an order of spins or orbitals brings, so the crystal may be unstable against one.", "The hull is built from a list of measured and predicted phases of these elements, in the same method. Most of those were relaxed by a learned potential and then loosely by DFT, which in a few left the potential's cell as it was.", "The energies of the metals with a U, and of O₂, F₂ and Cl₂, each have a shift that is fitted to measured formation enthalpies.", "A label such as Fe1 counts that element's sites, in the structure's order.", "Our list of phases has no other structure of this formula, so none was compared.", "The relaxed crystal is itself among the listed phases, one from the Materials Project.", "In our tests on oxides, the gap in r²SCAN with a U missed measured ones by 0.5 eV on average, and was about as often too wide as too narrow.", "r²SCAN+U can choose the wrong magnetic order, or give one to a crystal that really has none."], "caution": "Some of these results are doubtful; see the notes after them.", "values": {"formation_energy_eV_per_atom": -2.036, "energy_above_hull_meV_per_atom": 0, "band_gap_eV": 1.73, "gap_is_direct": false, "least_direct_gap_eV": 2.43, "density_g_per_cm3": 5.1, "volume_Å3_per_atom": 9.86, "magnetic_order": "ferrimagnetic", "kind_of_order_is_decided_in_this_method": false, "net_moment_μB_per_formula_unit": 4.0, "dimensions_of_bonding": 3, "is_polar": false, "nearest_neighbours_Å": {"B–O": 1.37, "Fe–O": 1.97, "Ga–O": 1.98}, "neighbours": {"Fe1, Fe2 and Fe3": "6 O at 1.97 to 2.22 Å [FeO₆ octahedron, uneven bonds, angles 78 to 102°]", "Ga": "6 O at 1.98 to 2.06 Å [GaO₆ octahedron, angles 82 to 99°]", "B": "3 O (1 at 1.37, 1 at 1.38 and 1 at 1.39 Å)", "O1": "2 Fe at 1.97 and 2.04 Å and 2 Ga at 1.98 Å", "O2": "2 Ga at 2.01 Å and 3 Fe (1 at 2.07 and 2 at 2.20 Å)", "O3": "1 B at 1.37 Å and 3 Fe (1 at 2.03 and 2 at 2.21 Å)", "O4 and O5": "1 B at 1.38 to 1.39 Å, 1 Ga at 2.03 to 2.06 Å and 2 Fe at 2.22 Å"}, "shortest_distances_of_other_pairs_Å": {"Fe–Ga": 2.87, "Fe–Fe": 3.01, "Ga–Ga": 3.01}, "lowest_mixture_of_other_formulas": [{"formula": "FeGa2O4", "space_group": "I4_1/amd", "share_of_atoms": 0.389, "formation_energy_eV_per_atom": -1.991, "structure_is_by_analogy": true}, {"formula": "Fe4B6O13", "space_group": "I-42m", "share_of_atoms": 0.301, "formation_energy_eV_per_atom": -2.291, "structure_is_by_analogy": true}, {"formula": "Fe3O2(BO3)", "space_group": "Pbam", "share_of_atoms": 0.294, "formation_energy_eV_per_atom": -1.913, "structure_is_from": "the Materials Project"}, {"formula": "Fe", "share_of_atoms": 0.016}], "energy_above_that_mixture_meV_per_atom": -11}, "structure": {"cell": {"a": 9.603, "b": 12.275, "c": 3.01}, "sites": [["Fe", "2a", 0, 0, 0], ["Fe", "2d", 0, 0.5, 0.5], ["Fe", "4g", -0.0061, 0.2741, 0], ["Ga", "4h", 0.2409, 0.1165, 0.5], ["B", "4h", 0.2385, 0.8643, 0.5], ["O", "4g", 0.1105, 0.1416, 0], ["O", "4g", 0.1262, 0.5858, 0], ["O", "4h", 0.1188, 0.3633, 0.5], ["O", "4h", 0.1629, 0.9604, 0.5], ["O", "4h", 0.1681, 0.7662, 0.5]], "relaxed_in": "r²SCAN+U (U = 2.5 eV on Fe)", "before_relaxation": {"source": "a calculated one from the Materials Project", "space_group": "Pbam", "cell": {"a": 9.673, "b": 12.412, "c": 3.059}, "sites": [["Fe", "2a", 0, 0, 0], ["Fe", "2d", 0, 0.5, 0.5], ["Fe", "4g", 0.0009, 0.278, 0], ["Ga", "4h", 0.2423, 0.1173, 0.5], ["B", "4h", 0.2306, 0.863, 0.5], ["O", "4g", 0.1157, 0.1423, 0], ["O", "4g", 0.1226, 0.5826, 0], ["O", "4h", 0.1261, 0.3625, 0.5], ["O", "4h", 0.1561, 0.9593, 0.5], ["O", "4h", 0.159, 0.7654, 0.5]]}}, "notes_on_the_results": {"notes": ["Through its 6 O, Fe1 shares edges with 2 Fe and 4 Ga, and corners with 2 Fe (Fe–O–Fe 114°) and 4 B. Through its 6 O, Fe2 shares edges with 6 Fe and 2 Ga, and corners with 4 Ga and 2 B. Through its 6 O, Fe3 shares edges with 4 Fe and 2 Ga, and corners with 1 Fe (Fe–O–Fe 114°), 2 Ga and 4 B. Through its 6 O, Ga shares edges with 5 Fe and 2 Ga, and corners with 4 Fe and 2 B. Through its 3 O, B shares corners with 7 Fe and 2 Ga.", "The formation energy is relative to Fe's fitted energy, α-Ga, α-rhombohedral B and O₂'s fitted energy.", "The lowest calculated mixture of competing phases rests on the fitted energy of Fe, with which that metal's compounds are usually off by 0.1 eV for each of its atoms, and seldom by over 0.3. Alloys and other metal-rich compounds of Fe are left out in r²SCAN+U, and one of them might lower the mixture.", "The magnetic order is undecided, since the lowest states are too close to rank with confidence.", "The gap depends on the order: in r²SCAN+U and on the same k-points, another state, with opposed spins and no net moment, has a gap that is 0.06 eV wider.", "Occupations of the d shells' natural orbitals, out of 1 for each spin, with U = 2.5 eV on Fe: Fe1, majority 1.00 × 4, 0.99 and minority 0.99, 0.14, 0.07, 0.04, 0.03; Fe2, majority 1.00 × 3, 0.99 × 2 and minority 0.98, 0.14, 0.08, 0.04, 0.03; Fe3, majority 1.00 × 4, 0.99 and minority 0.99, 0.14, 0.07, 0.04, 0.03.", "The electrons with a U may settle in several states, and this is the lowest that a search found in this cell.", "The band gap runs from the top of the valence bands at the zone-boundary point k = (0, 0, 0.5) in the minority spin to the bottom of the conduction bands at Γ in the other. The least direct gap within one spin lies at the zone-boundary point k = (0, 0, 0.5). Here k is in the reciprocal axes of the conventional cell."]}, "run_times": {"relaxation_and_ground_state": ["The learned potential PET-OMat, first guess at the structure, which DFT may not use (36 atoms): 19 s on 4 vCPUs (AMD EPYC).", "r²SCAN+U single point, 15 runs (36 atoms): from 15 s (28 k-points, light settings) to 2.3 min (28 k-points, spin-polarised) on 4 vCPUs, summing to 12 min.", "r²SCAN+U single point, 46 runs (spin-polarised): from 10 s (36 atoms, 28 k-points, light settings) to 55 s (36 atoms, 108 k-points) on 16 vCPUs, summing to 16 min.", "r²SCAN+U search for the lowest filling of the orbitals, 2 runs (36 atoms, 10 k-points, spin-polarised, light settings): 54 s to 9.9 min each on 4 vCPUs (AMD EPYC).", "r²SCAN+U relaxation, 3 runs (36 atoms, spin-polarised): from 37 s (28 k-points, 6 steps) to 80 s (108 k-points, 5 steps) on 16 vCPUs, summing to 3.2 min.", "r²SCAN+U single point with band energies, 2 runs (36 atoms, 108 k-points, spin-polarised): 35 s (bands at 22 k-points) and 44 s (bands at 65 k-points) on 16 vCPUs (AMD EPYC).", "Together these used 7.1 vCPU-hours."]}}